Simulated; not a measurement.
{"formula": "NbMo2O6", "space_group": "P4_2nm", "property": "relaxed structure and formation energy", "method": {"name": "r²SCAN+U (U = 2.7 eV on Mo)", "program": "dft", "known_error": "On oxides and halides with a U in our tests, it missed measured formation enthalpies by 0.03 eV per atom and volumes by 1% on average. Its competing phases and elements may have used one too. Put on one zero, their energies agreed within 0.13 meV per atom in nine of ten, but about one magnetic run in fifty ended in another state."}, "notes": ["The hull is built from a list of measured and predicted phases of these elements, in the same method. Most of those were relaxed by a learned potential and then loosely by DFT, which in a few left the potential's cell as it was.", "The energies of the metals with a U, and of O₂, F₂ and Cl₂, each have a shift that is fitted to measured formation enthalpies.", "A label such as Mo1 counts that element's sites, in the structure's order.", "The formation energy is relative to bcc Nb, Mo's fitted energy and O₂'s fitted energy.", "The gap in r²SCAN+U may be too narrow, but a U on Mo or W can also open a gap in a crystal that is really a metal.", "r²SCAN+U can choose the wrong magnetic order, or give one to a crystal that really has none.", "With a U, an order of the d orbitals can distort a crystal far more than it really does."], "caution": "Some of these results are doubtful; see the notes after them.", "structure": {"cell": {"a": 4.763, "c": 9.39}, "sites": [["Nb", "2a", 0, 0, 0], ["Mo", "2a", 0, 0, 0.3327], ["Mo", "2a", 0, 0, 0.6638], ["O", "4c", 0.1903, 0.1903, 0.1585], ["O", "4c", 0.2019, 0.2019, 0.8383], ["O", "4c", 0.2058, 0.2058, 0.4926]], "relaxed_in": "r²SCAN+U (U = 2.7 eV on Mo)", "before_relaxation": {"source": "a calculated one from the Alexandria database", "space_group": "P4_2/mnm", "cell": {"a": 4.819, "c": 9.603}, "sites": [["Nb", "2a", 0, 0, 0], ["Mo", "4e", 0, 0, 0.3333], ["O", "4f", 0.2991, 0.2991, 0], ["O", "8j", 0.3055, 0.3055, 0.3405]]}}, "values": {"formation_energy_eV_per_atom": -2.401, "energy_above_hull_meV_per_atom": 10, "band_gap_eV": 0.83, "gap_is_direct": false, "least_direct_gap_eV": 1.04, "density_g_per_cm3": 5.94, "volume_Å3_per_atom": 11.83, "magnetic_order": "antiferromagnetic", "kind_of_order_is_decided_in_this_method": true, "net_moment_μB_per_formula_unit": 0.0, "dimensions_of_bonding": 3, "is_polar": true, "nearest_neighbours_Å": {"Nb–O": 1.96, "Mo–O": 2.01}, "neighbours": {"Nb": "6 O (2 at 1.96, 2 at 1.98 and 2 at 2.04 Å) [NbO₆ octahedron, angles 81 to 97°]", "Mo1": "6 O (2 at 2.01, 2 at 2.04 and 2 at 2.08 Å) [MoO₆ octahedron, angles 76 to 99°]", "Mo2": "6 O (2 at 2.09, 2 at 2.12 and 2 at 2.13 Å) [MoO₆ octahedron, angles 79 to 100°]", "O1": "1 Nb at 1.96 Å and 2 Mo at 2.08 and 2.09 Å", "O2": "2 Mo at 2.01 and 2.13 Å and 1 Nb at 2.04 Å", "O3": "1 Nb at 1.98 Å and 2 Mo at 2.04 and 2.12 Å"}, "shortest_distances_of_other_pairs_Å": {"Mo–Mo": 3.11, "Nb–Mo": 3.12}, "lowest_mixture_of_other_formulas": [{"formula": "NbMoO4", "space_group": "I4_1md", "share_of_atoms": 0.667, "formation_energy_eV_per_atom": -2.591, "structure_is_from": "our own calculations"}, {"formula": "MoO2", "space_group": "P4_2/mnm", "share_of_atoms": 0.333, "formation_energy_eV_per_atom": -2.052, "structure_is_from": "the Materials Project"}], "energy_above_that_mixture_meV_per_atom": 10}, "notes_on_the_results": {"notes": ["DFT reaches this structure both by itself and after a learned potential has taken the relaxation's first steps. No distortion of lower symmetry was looked for, except any that an order of spins or orbitals brings, so the crystal may be unstable against one.", "The crystal's relaxation began in space group P4_2/mnm with 18 atoms in the primitive cell, and didn't keep that symmetry.", "Another structure of this formula, one from our own calculations in space group Pc, lies 2 meV per atom below the crystal, which counts as a tie, and has nearly the same volume.", "Occupations of the d shells' natural orbitals, out of 1 for each spin, with U = 2.7 eV on Mo: Mo1, majority 0.97, 0.96, 0.37, 0.35, 0.34 and minority 0.31, 0.30, 0.19, 0.15, 0.13; Mo2, majority 0.97, 0.95 × 2, 0.31, 0.30 and minority 0.25 × 2, 0.10 × 2, 0.09.", "The electrons with a U may settle in several states, and this is the lowest that a search found in this cell. The orbitals with a U have less symmetry than the starting structure, and the atoms were free to follow.", "The band gap is indirect, from X to Γ. The least direct gap lies at R.", "A U works against bonds between atoms of Mo or W, and favours moments in their place: in our tests with r²SCAN, it removed the pairs of MoO₂'s measured structure, and took the real La₂Mo₂O₇ from 9 to 67 meV per atom above the hull. Here such atoms have moments and lie near enough to bond, so those moments, the structure and any gap may be false, and the crystal may seem more stable than it is."]}, "run_times": {"relaxation_and_ground_state": ["The learned potential PET-MAD, first guess at the structure, which DFT may not use (18 atoms): 10 s on 4 vCPUs (AMD EPYC).", "r²SCAN+U single point, 25 runs: from 11 s (18 atoms, 75 k-points, light settings) to 55 s (18 atoms, 75 k-points, spin-polarised) on 4 vCPUs (AMD EPYC), summing to 10 min.", "r²SCAN+U single point, 4 runs (36 atoms, 32 k-points, spin-polarised, light settings): 18 to 30 s each on 16 vCPUs (AMD EPYC), summing to 98 s.", "r²SCAN+U search for the lowest filling of the orbitals, 4 runs (18 atoms, 18 k-points, spin-polarised, light settings): 15 s to 6.0 min each on 4 vCPUs (AMD EPYC), summing to 11 min.", "r²SCAN+U relaxation, 12 runs: from 14 s (18 atoms, 64 k-points, spin-polarised, 6 steps) to 3.3 min (36 atoms, 54 k-points, spin-polarised, 13 steps) on 16 vCPUs (AMD EPYC), summing to 11 min.", "r²SCAN+U relaxation (18 atoms, 75 k-points, 12 steps): 45 s on 4 vCPUs (AMD EPYC).", "r²SCAN+U single point with band energies, 2 runs (18 atoms, 192 k-points, spin-polarised): 41 s (bands at 103 k-points) and 43 s (bands at 14 k-points) on 16 vCPUs.", "Together these used 5.2 vCPU-hours."]}}